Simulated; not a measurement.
{"formula": "Sc5Ge4", "space_group": "Pnma", "property": "dilute substitutional solute", "of": {"solute": "B", "on_the_site_of": "Ge"}, "method": {"name": "r²SCAN supercell, relaxed in a fixed cell and corrected for its strain", "program": "dft", "known_error": "In pure non-magnetic metals, plain r²SCAN missed 22 measured heats of solution by 0.13 eV on average and up to 0.5, 32 changes of volume by 0.6 Å³ and up to 3.8, with transition metals' the worst, and 18 bindings with a vacancy by 0.07 eV and up to 0.2, and all three heats at saturation were 0.3 to 0.7 eV too high; no compound was checked."}, "notes": ["One atom of B took the place of one of Ge in a supercell of 72 atoms that repeats every 10.2 Å, and the atoms were relaxed in the fixed cell. Each of three unlike sites was calculated.", "An element's sites are numbered in the order in which the structure lists them."], "caution": "Some of these results are doubtful; see the notes after them.", "structure": {"cell": {"a": 7.162, "b": 13.773, "c": 7.228}, "sites": [["Sc", "4c", 0.2128, 0.25, 0.0025], ["Sc", "8d", 0.0332, 0.1009, 0.6762], ["Sc", "8d", 0.1204, 0.6191, 0.8384], ["Ge", "4c", 0.08, 0.25, 0.3801], ["Ge", "4c", 0.3406, 0.25, 0.6412], ["Ge", "8d", 0.2199, 0.0434, 0.0312]], "relaxed_in": "r²SCAN", "starting_structure": "a calculated one from the Materials Project"}, "values": {"replaces": "Ge", "site": ["Ge", "4c", 0.08, 0.25, 0.3801], "heat_of_solution_from_its_element_eV": 0.98, "chemical_potential_of_the_replaced_atom_for_that_heat_from_its_element_eV": -0.87, "heat_of_solution_at_saturation_eV": 1.85, "change_of_volume_Å3_per_solute_atom": -13.5}, "ground_state": {"method": "r²SCAN", "program": "dft", "energy_above_hull_meV_per_atom": 0, "magnetic_order": "none"}, "notes_on_the_results": {"notes": ["Its heat of solution on Ge1 is 0.98 eV, counted from α-rhombohedral B (space group R-3m). That is for the growth of the host that favours the solute most, with a chemical potential, counted from the element at 0 K, of −0.87 eV for Ge, in equilibrium with solid Sc₄Ge₃ from OQMD. The heat would be 1.06 eV on Ge2 and 1.17 eV on Ge3. At saturation the heat on Ge1 is 1.85 eV, with chemical potentials, counted from the elements at 0 K, of −0.87 eV for B and −0.87 eV for Ge, in equilibrium with solid Sc₄Ge₃ from OQMD and solid ScB₂ from the Materials Project. That heat depends on how stable solid Sc₄Ge₃ really is, for which only a predicted structure was used. The higher the heat at saturation, the less dissolves there. The other elements' sites weren't calculated, and may be cheaper.", "With the B on Ge1, relaxing moves the nearest atoms: 1 Ge by 0.25 Å inwards; 8 Sc by 0.01 to 0.17 Å inwards. The B ends 0.04 Å off the site, and as nearest neighbours has 1 Ge at 2.37 Å and 8 Sc at 2.64 to 2.99 Å. By the cell's stress and the host's bulk modulus, each atom of B would shrink the crystal by 13.5 Å³, or 68% of a mean atom's volume. For the fixed cell's strain, 0.02 eV has been taken off its energy there. For a large misfit, larger cells changed the heats by up to 0.2 eV in our three tests, and may change them by more. This state has no moments, and no run started with one on the solute.", "On Ge2 the B would change the volume by −11.0 Å³, and has 1 Ge at 2.37 Å and 8 Sc at 2.67 to 2.99 Å. On Ge3 it would change the volume by −11.7 Å³, and has 7 Sc at 2.45 to 3.02 Å.", "No site between the atoms was calculated, and B usually prefers one in a metal. Each cell was relaxed again after the B had been pushed 0.3 Å off its place, so that no symmetry could hold it. That gained no more than 0.02 eV. A lower form may still have been missed. Zero-point motion and the entropy of vibrations are left out."]}, "run_times": {"this_property": ["Choice of a supercell: 2 s on 16 vCPUs (AMD EPYC).", "r²SCAN single point (36 atoms, 216 k-points): 61 s on 16 vCPUs (AMD EPYC).", "r²SCAN single point, 8 runs: from 40 s (36 atoms, 216 k-points) to 5.1 min (72 atoms, 16 k-points, spin-polarised) on 16 vCPUs (AMD EPYC), summing to 26 min.", "r²SCAN relaxation in a fixed cell, 9 runs (72 atoms, 16 k-points): from 69 s (4 steps) to 2.3 min (7 steps) on 16 vCPUs (AMD EPYC), summing to 15 min.", "Together these used 11 vCPU-hours.", "Its runs, timed or not, include those on the perfect crystal, but not any shared ones behind its elements' energies and its competing phases."]}}